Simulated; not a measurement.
{"formula": "WO3", "space_group": "P2_1/c", "property": "quasiparticle band gap", "method": {"name": "G₀W₀ from r²SCAN, without phonons or spin–orbit coupling, but for the values that name the coupling", "program": "dft", "known_error": "In our tests on 47 oxides of early transition metals, G₀W₀ from r²SCAN was nearly always too wide: by 0.3 eV on average against ten band gaps, and by 1.2 against 37 edges of absorption. With Ti, V or Cr that is probably partly because our basis is incomplete."}, "notes": ["For the gap with spin–orbit coupling, each band edge is moved as the coupling moves it in r²SCAN.", "Excitons absorb light below this gap: by some tens of meV in a covalent semiconductor, by up to several tenths of an eV in an oxide, and by 1 to 4 eV where molecular ions or separate groups, such as NO₂⁻ or VO₄³⁻, hold them.", "The DFT code gives the quasiparticle levels, and our own scripts extrapolate them in plane waves and k-points and interpolate them onto a denser mesh of k-points.", "Coordinates of k are in the reciprocal axes of the conventional cell."], "caution": "Some of these results are doubtful; see the notes after them.", "values": {"band_gap_eV": 3.29, "gap_type": "direct, or nearly so", "valence_top_at": "Γ", "conduction_bottom_at": "Γ", "least_direct_gap_eV": 3.29, "numerical_error_eV": 0.07, "quasiparticle_weight_at_valence_top": 0.73, "quasiparticle_weight_at_conduction_bottom": 0.79, "gap_between_the_same_states_in_r²SCAN_eV": 2.22, "gap_between_the_same_states_with_bare_exchange_eV": 11.4, "band_gap_with_spin_orbit_eV": 3.24, "valence_top_with_spin_orbit_at": "near k = (0.06, 0, −0.05)", "conduction_bottom_with_spin_orbit_at": "near k = (0.06, 0, −0.05)", "least_direct_gap_with_spin_orbit_eV": 3.24}, "measured": ["Measured on WO3 (phase not stated): band gap 2.8 eV (indirect, approximate).", "Measured on WO3 (monoclinic, P21/c): band gap 2.8 eV.", "Measured on WO3 (phase not stated): band gap 2.7 eV (indirect, approximate)."], "structure": {"cell": {"a": 5.285, "b": 5.193, "c": 7.741, "beta": 91.37}, "sites": [["W", "4e", 0.2458, 0.2351, 0.2139], ["O", "4e", 0.0394, 0.5371, 0.2827], ["O", "4e", 0.2482, 0.1848, 0.4941], ["O", "4e", 0.4688, 0.5314, 0.7173]], "relaxed_in": "r²SCAN", "starting_structure": "a calculated one from the Materials Project"}, "ground_state": {"method": "r²SCAN", "program": "dft", "energy_above_hull_meV_per_atom": 0, "band_gap_eV": 2.22, "band_gap_with_spin_orbit_eV": 2.2, "magnetic_order": "none"}, "notes_on_the_results": {"notes": ["Other k-points, in another valley or along a flat band, lie so near an edge in energy that whether the gap is direct is too close to tell.", "On 32 k-points, with the screening and the empty bands cut off at 100 eV, G₀W₀'s gap is an unconverged 3.09 eV. Extrapolating the mesh, from 16 and 32 points, changes that by +0.01 eV. Extrapolating the basis, by runs with harder PAW files and cutoffs of up to 260 eV on a coarser mesh, and by a remainder that is fitted to higher cutoffs in small cells, changes it by +0.19 eV. The numerical error is about ±0.07 eV, mostly from the basis."]}, "run_times": {"this_property": ["G₀W₀@r²SCAN quasiparticle energies with their ground state, 4 runs (16 atoms): from 41 s (4 k-points, 546 bands, 100 eV screening cutoff) to 6.0 min (16 k-points, 546 bands, 100 eV screening cutoff) on 4 vCPUs (AMD EPYC), summing to 13 min.", "G₀W₀@r²SCAN quasiparticle energies with their ground state, 2 runs (16 atoms): 7.0 min (32 k-points, 546 bands, 100 eV screening cutoff) and 11 min (4 k-points, 2,114 bands, 260 eV screening cutoff) on 16 vCPUs.", "r²SCAN single point with band energies, 2 runs (16 atoms, 48 k-points): 9 s (bands at 1 k-point) and 12 s (bands at 11 k-points) on 4 vCPUs.", "r²SCAN+SOC single point with band energies (16 atoms, 48 k-points, with a search for the band edges): 5.1 min on 16 vCPUs (Intel Xeon).", "Together these used 7.1 vCPU-hours."]}}